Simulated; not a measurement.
{"formula": "ZnV3(P2O7)2", "space_group": "P2_1/c", "property": "Bader charges", "method": {"name": "r²SCAN+U (U = 1 eV on V), with Bader's analysis of the density", "program": "our DFT code", "known_error": "In our tests on over 100 crystals, our DFT code's and VASP's mean charges of an element differed by 0.01 e in the median, and by about 0.3 e at most, in perchlorates, where our DFT code's match a calculation with all the electrons."}, "notes": ["Sites are numbered by element in the order of the structure's list, and are given only where an element's atoms differ by 0.05 e or more.", "A Bader charge is not an oxidation state: in a salt it's usually smaller, and in an alloy it also counts how the atoms share the space.", "Our own script averages the atoms' charges, and gives any maximum of the density on a bond between two like atoms of a non-metal or metalloid to those atoms.", "The remaining notes are on the crystal's structure and ground state.", "In our tests on oxides, the gap in r²SCAN with a U missed measured ones by 0.5 eV on average, and was about as often too wide as too narrow.", "r²SCAN+U can choose the wrong magnetic order, or give one to a crystal that really has none."], "structure": {"cell": {"a": 7.238, "b": 7.34, "c": 9.751, "beta": 112.48}, "sites": [["Zn", "2a", 0, 0, 0], ["V", "2b", 0.5, 0, 0], ["V", "4e", 0.3211, 0.1361, 0.4845], ["P", "4e", 0.0815, 0.0911, 0.6971], ["P", "4e", 0.3538, 0.7063, 0.1817], ["O", "4e", 0.1326, 0.5556, 0.8303], ["O", "4e", 0.1276, 0.237, 0.6032], ["O", "4e", 0.1515, 0.6001, 0.1527], ["O", "4e", 0.2075, 0.1156, 0.8652], ["O", "4e", 0.2902, 0.6139, 0.5973], ["O", "4e", 0.47, 0.5896, 0.1137], ["O", "4e", 0.4585, 0.7158, 0.3489]], "relaxed_in": "r²SCAN+U (U = 1 eV on V)", "starting_structure": "a calculated one from the Materials Project"}, "values": {"mean_charges_e": {"Zn": 1.47, "V": 1.58, "P": 3.88, "O": -1.55}, "charges_of_unlike_sites_e": {"O1": -1.54, "O2": -1.53, "O3": -1.63, "O4": -1.55, "O5": -1.51, "O6": -1.55, "O7": -1.55}, "mean_basin_volumes_Å3": {"Zn": 10.5, "V": 10.1, "P": 2.8, "O": 13.4}}, "ground_state": {"method": "r²SCAN+U", "program": "our DFT code", "energy_above_hull_meV_per_atom": 71, "magnetic_order": "antiferromagnetic"}, "run_times": {"this_property": ["Our DFT code, r²SCAN+U single point with Bader charges (88 atoms, 40 k-points, spin-polarised): 12 min on 16 vCPUs (AMD EPYC)."]}}